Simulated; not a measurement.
{"formula": "Sn2Se3", "space_group": "Cc", "property": "spontaneous polarisation and its reversal", "method": {"name": "r²SCAN+rVV10, with a search for a non-polar structure from which the Berry phase could be followed, at 0 K", "program": "The DFT code, with our own scripts for that search", "known_error": "In our tests on eight crystals a second program repeated the reference's energy within about 4 meV per atom, but those references all had sound paths to their crystals, and lay less than 200 meV per atom above them."}, "notes": ["The reference was relaxed with its symmetry held, and is given with its own axes, origin and order of sites.", "The search went on to far references, which take a large shear, or a shift of over 1.2 Å for some atom or 0.56 Å as a root mean square.", "Of six far references that were found, DFT was given only the two that a learned potential, PET-OMat, chose after relaxing each itself. No value here is the potential's.", "References were sought only in the crystal's primitive cell. An antipolar order that needs a larger cell wasn't tried, and could lie far lower, even below the crystal.", "The values leave out spin–orbit coupling."], "caution": "Some of these results are doubtful; see the notes after them.", "values": {"spontaneous_polarisation_μC_per_cm2": null, "switching_barrier_upper_bound_meV_per_atom": null, "polar_well_depth_upper_bound_meV_per_atom": -50.8, "ideal_switching_field_upper_bound_MV_per_cm": null, "reference_energy_above_the_crystal_meV_per_atom": -50.8, "reference_structure": {"space_group": "Immm", "cell": {"a": 3.952, "b": 5.788, "c": 11.758}, "sites": [["Sn", "4i", 0, 0, 0.168], ["Se", "2b", 0, 0.5, 0.5], ["Se", "4j", 0.5, 0, 0.3318]]}}, "structure": {"cell": {"a": 7.403, "b": 11.438, "c": 7.873, "beta": 109.79}, "sites": [["Sn", "4a", 0, 0.0203, 0], ["Sn", "4a", 0.0562, 0.3924, 0.0997], ["Se", "4a", 0.2369, -0.026, 0.3203], ["Se", "4a", 0.2689, 0.3539, 0.8898], ["Se", "4a", 0.3139, 0.2902, 0.4459]], "relaxed_in": "r²SCAN+rVV10", "starting_structure": "a calculated one from the Alexandria database"}, "ground_state": {"method": "r²SCAN+rVV10", "program": "dft", "energy_above_hull_meV_per_atom": 125, "magnetic_order": "none"}, "notes_on_the_results": {"notes": ["No polarisation or barrier is given. The reference is a non-polar structure halfway to the reversed crystal, but it has no gap, or one under 0.15 eV, in r²SCAN+rVV10 (whose gaps are usually too narrow). Each atom is taken straight to a nearby place of its kind in the reversed copy, so routes on which a group turns far, and most on which layers slide, aren't tried.", "A far one, in space group Immm, lies 50.8 meV per atom below the crystal. It gives no polarisation, since it has no gap, or one under 0.15 eV, in r²SCAN+rVV10 (whose gaps are usually too narrow).", "A far one, in space group C2/m, lies 125 meV per atom above the crystal. It gives no polarisation, since it has no gap, or one under 0.15 eV, in r²SCAN+rVV10 (whose gaps are usually too narrow).", "The reference lies below the crystal, so the crystal is at best metastable.", "The remaining notes are on the crystal's structure and ground state.", "The crystal's relaxation moved far from the starting structure.", "The crystal's strongest bonds, judged by their lengths, formed chains before its relaxation, and now form a three-dimensional network.", "Another structure of this formula, one built by analogy with a form of Sn₂S₃, in space group Pnma, lies 119 meV per atom below the crystal.", "At its size, the gap in r²SCAN+rVV10 is typically 20 to 40% too narrow, by our tests, and can be under half the real one."]}, "run_times": {"this_property": ["r²SCAN+rVV10 relaxation, 8 runs (10 atoms): from 10 s (63 k-points, 2 steps) to 28 s (360 k-points, 5 steps) on 16 vCPUs (AMD EPYC), summing to 2.4 min.", "The learned potential PET-OMat, screening of polarisation-switching paths (10 atoms, 6 paths): 15 s on 4 vCPUs (Intel Xeon).", "r²SCAN+rVV10 single point, 2 runs: 9 s (5 atoms, 588 k-points) and 22 s (10 atoms, 360 k-points) on 16 vCPUs.", "r²SCAN+rVV10 single point (5 atoms, 250 k-points): 26 s on 4 vCPUs (Intel Xeon).", "r²SCAN+rVV10 single point with band energies, 2 runs (5 atoms, 160 k-points): 7 s (bands at 232 k-points) and 12 s (bands at 1,378 k-points) on 16 vCPUs.", "r²SCAN+rVV10 single point with band energies, 3 runs (5 atoms, 160 k-points): from 12 s (bands at 10 k-points) to 18 s (bands at 62 k-points) on 4 vCPUs (Intel Xeon), summing to 43 s.", "Together these used 57 vCPU-minutes."]}}